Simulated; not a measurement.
{"formula": "Ca2IrIn3", "space_group": "P6_3/mmc", "property": "optical response and colour of a metal", "method": {"name": "r²SCAN", "program": "dft", "known_error": "In our tests on 21 metals, its reflectance near 633 nm missed the measured one by 4 percentage points in the median, but by 19 to 28 in copper, TiN and AuAl₂, and in an earlier test by 38 in VN."}, "notes": ["The spectrum is that of independent particles, without local fields or spin–orbit coupling. The free electrons' damping isn't calculated, but taken as 0.1 eV. The transitions between bands are smeared by 0.1 eV, and their lifetimes, which would smooth peaks and dips, are left out.", "A reflectance is a flat surface's at normal incidence, and the colour is that of its mirror reflection in daylight. They and ε are means over polarisations. The film is free-standing and has that mean ε, and the sunlight is AM1.5G. The sphere is far smaller than the wavelength, and a value for a range is a mean over photon energy.", "The lowest plasmon is taken as the first energy at which ε₁ rises through zero with an ε₂ under 2, or under 5 if that zero is sharp. The strongest peak of energy loss can lie far higher. Over 8 eV ε₁ often grazes zero, so the plasmon can be many eV wide, and another zero could have counted. Its energy hasn't been tested against measurement."], "values": {"unscreened_plasma_energy_of_free_electrons_eV": 3.54, "least_unscreened_plasma_energy_over_polarisations_eV": 3.44, "polarisation_of_plasmon_and_onset": "none, as they are those of the mean ε", "lowest_plasmon_eV": 12.55, "interband_onset_eV": null, "reflectance_percent": {"450 nm": 53, "550 nm": 53, "633 nm": 55, "650 nm": 55}, "permittivity_at_633_nm": {"ε1": 0.81, "ε2": 23}, "interband_ε2": {"0.5 eV": 38, "0.75 eV": 26, "1 eV": 21, "1.25 eV": 18, "1.5 eV": 20, "2 eV": 23, "3 eV": 11, "5 eV": 7.4}, "colour_CIELAB": {"L*": 78, "a*": 1, "b*": 1, "C*": 1}, "sunlight_absorbed_by_an_opaque_piece_percent": 46, "daylight_through_a_10_nm_film_percent": 23, "width_of_hyperbolic_range_eV": 0.0, "absorption_of_a_small_sphere_in_water_um2_per_um3": {"400 to 700 nm": 16, "700 to 1350 nm": 5.6}, "mean_interband_ε2_from_800_to_2500_nm": 23}, "structure": {"cell": {"a": 5.911, "c": 9.146}, "sites": [["Ca", "4f", "1/3", "2/3", 0.0527], ["Ir", "2a", 0, 0, 0], ["In", "6h", 0.8362, 0.6724, 0.25]], "relaxed_in": "r²SCAN", "starting_structure": "a calculated one from the Alexandria database"}, "ground_state": {"method": "r²SCAN", "program": "dft", "energy_above_hull_meV_per_atom": 41, "magnetic_order": "none"}, "notes_on_the_results": {"notes": ["The free electrons' plasma energy is 3.54 eV (3.6 across c and 3.4 along c). The mean ε₁ first rises through zero at 1.05 eV, but with an ε₂ of 20 that is too damped to count as a plasmon. The lowest zero that is sharp, or has little loss, is the plasmon at 12.55 eV.", "Up to 8 eV, the mean ε₂ of the transitions between bands has a local peak of 25 at 1.8 eV. It is already over 1 at 0.3 eV, the lowest energy that is looked at, so no onset is given. A clear window, in which it stays under 1 just above the plasmon, is looked for only where the plasmon lies under 5 eV.", "At 633 nm, by axis, ε is 1.7 + 28i across c and −0.97 + 15i along c. Depending on the polarisation, it reflects 58% across c and 50% along c, a contrast of 8 points.", "The absorption of a small sphere of it in water has no strong, clear peak between 0.5 and 5 eV, but rises to 67 μm² per μm³ by 5 eV. The sphere's plasmon needs ε₁ near −3.5 and a small ε₂.", "From 2.27 eV to 2.89 eV, ε₁ is negative for one polarisation and positive for another, and that is the widest of several such stretches. But to count as hyperbolic it has to be larger in size than ε₂ in both, and no such range is 0.05 eV wide. Within that stretch it comes nearest at 2.56 eV, where ε is −6.6 + 17i across c and 3.4 + 12i along c."]}, "run_times": {"this_property": ["r²SCAN single point with independent-particle optics (12 atoms, 320 k-points, 186 bands, k·p interpolation between the k-points): 2.2 min on 4 vCPUs (AMD EPYC)."]}}